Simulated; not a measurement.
{"formula": "NaClO2·3H2O", "space_group": "P-1", "property": "band gap", "method": {"name": "HSE06, without phonons or spin–orbit coupling, but for the values that name the coupling", "program": "dft"}, "notes": ["HSE06's band edges were sought on its k-mesh, at points where the ground state's bands lie at or near their edges, and where its own levels pointed to a narrower gap. So a place that symmetry doesn't fix is usually taken from those bands, and is only rough.", "Coordinates of k are in the reciprocal axes of the conventional cell."], "structure": {"cell": {"a": 5.301, "b": 6.348, "c": 8.625, "alpha": 72.03, "beta": 86.16, "gamma": 69.78}, "sites": [["Na", "2i", 0.2326, 0.0459, 0.1014], ["H", "2i", 0.0968, 0.9391, 0.6461], ["H", "2i", 0.124, 0.8143, 0.4342], ["H", "2i", 0.2005, 0.1832, 0.7591], ["H", "2i", 0.2392, 0.5952, 0.0684], ["H", "2i", 0.3125, 0.3778, 0.7615], ["H", "2i", 0.3601, 0.7253, 0.9153], ["Cl", "2i", 0.3904, 0.3264, 0.3766], ["O", "2i", 0.0114, 0.9111, 0.3352], ["O", "2i", 0.2153, 0.7517, 0.99], ["O", "2i", 0.3153, 0.663, 0.6243], ["O", "2i", 0.3211, 0.2172, 0.8217], ["O", "2i", 0.3219, 0.3168, 0.2053]], "relaxed_in": "r²SCAN+rVV10", "starting_structure": "a measured one from the Crystallography Open Database"}, "values": {"band_gap_eV": 4.89, "gap_type": "indirect", "valence_top_at": "zone-boundary point k = (0, 0.5, 0)", "conduction_bottom_at": "zone-boundary point k = (0.5, 0, −0.5)", "least_direct_gap_eV": 4.97, "least_direct_gap_at": "near k = (0.53, 0.09, −0.39)", "band_gap_with_spin_orbit_eV": 4.89}, "ground_state": {"method": "r²SCAN+rVV10", "program": "dft", "energy_above_hull_meV_per_atom": 97, "band_gap_eV": 3.49, "magnetic_order": "none"}, "notes_on_the_results": {"notes": ["Spin–orbit coupling doesn't change the gap in r²SCAN on this structure, and so is taken not to change HSE06's.", "The remaining notes are on the crystal's structure and ground state.", "Its volume ends 8% smaller than in the measured structure from which it began. The calculation leaves out thermal and zero-point expansion."], "on_the_method": {"known_error": "In our tests on crystals other than halides to which it gave 4 to 6 eV, HSE06 missed 14 measured band gaps by 0.4 eV on average, nearly always too narrow, and 28 edges of absorption by as much, either way."}}, "run_times": {"this_property": ["HSE06 single point with band energies (26 atoms, 24 k-points, bands at 5 k-points): 20 s on 16 vCPUs (AMD EPYC).", "r²SCAN single point, 2 runs (26 atoms): 6 s (48 k-points) and 10 s (168 k-points) on 16 vCPUs (AMD EPYC).", "r²SCAN single point with band energies, 3 runs (26 atoms, 48 k-points): from 6 s (bands at 15 k-points) to 13 s (bands at 155 k-points) on 16 vCPUs (AMD EPYC), summing to 26 s.", "r²SCAN+SOC single point with band energies (26 atoms, 48 k-points, with a search for the band edges over many further k-points): 14 s on 16 vCPUs (AMD EPYC).", "Together these used 20 vCPU-minutes.", "Of these, the runs added for a study of the band edges with spin–orbit coupling (methods run: r²SCAN, r²SCAN+SOC) used 15 vCPU-minutes.", "A calculation may also rest on runs that weren't added for it."]}}